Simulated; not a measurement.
{"formula": "MgHgTe2", "space_group": "Pmn2_1", "property": "Seebeck coefficient against doping and temperature", "of": {"carriers": "holes"}, "method": {"name": "Boltzmann equation at a constant relaxation time, on r²SCAN's bands with spin–orbit coupling and without rVV10", "program": "The DFT code and BoltzTraP2 26.3.1", "known_error": "In our tests on 18 doped crystals with gaps under 1 eV in r²SCAN, it missed 76 measured coefficients by 24 μV/K in the median, and nine in ten by under 100. Our checks add no k-points between the lines that a note describes, so a value can occasionally be off by several times what they show, above all where many bands cross near an edge, as in a supercell."}, "notes": ["Each mass is that of one parabolic band with as many holes and the same conductivity or Seebeck coefficient. Those are of the holes alone, and count the undoped crystal's own among them.", "The values without an axis are for grains of all orientations side by side.", "While one sign of carrier conducts, the coefficient depends on how the relaxation time changes with energy, and not on its length. The second set of values has scattering in proportion to the density of states, which in doped crystals missed measurements by more, nearly always falling short, and sometimes had the wrong sign.", "The highest power factor is sought among the dopings of 10¹⁷ to 10²¹ per cm³ that give the coefficient the carriers' own sign, and leave the Fermi level within 0.5 eV of the gap.", "Doping only moves the Fermi level in the static crystal's bands, which is crude at 10²¹ per cm³. Phonon drag and polarons are left out, and whether the crystal can be so doped or so heated isn't calculated.", "The remaining notes are on the crystal's structure and ground state.", "Without spin–orbit coupling, a narrow gap in r²SCAN+rVV10 of a compound of Sb, Te, Hg or Tl can be too wide as well as too narrow.", "With spin–orbit coupling a gap in r²SCAN+rVV10 is usually too narrow, so it needn't be nearer the real one than the gap without."], "caution": "Some of these results are doubtful; see the notes after them.", "values": {"net_doping_per_cm3": [1e+18, 1e+19, 1e+20, 1e+21], "seebeck_coefficient_microvolt_per_K": {"300 K": [458, 272, 128, 25], "600 K": [578, 381, 197, 53], "900 K": [545, 434, 242, 81]}, "seebeck_coefficient_with_scattering_by_density_of_states_microvolt_per_K": {"300 K": [346, 166, 70, 5], "600 K": [485, 294, 136, 18], "900 K": [-144, 346, 182, 34]}, "seebeck_coefficient_by_axis_microvolt_per_K": {"a": {"300 K": [447, 262, 122, 17], "600 K": [566, 370, 187, 40], "900 K": [557, 421, 229, 68]}, "b": {"300 K": [480, 298, 147, 38], "600 K": [609, 412, 225, 72], "900 K": [489, 466, 274, 104]}, "c": {"300 K": [482, 293, 134, 30], "600 K": [591, 394, 207, 61], "900 K": [552, 446, 253, 87]}}, "conductivity_over_relaxation_time_1e18_per_ohm_m_s": {"300 K": [0.055, 0.52, 4.5, 32], "600 K": [0.045, 0.45, 4.2, 31], "900 K": [0.043, 0.4, 3.8, 29]}, "conductivity_over_relaxation_time_by_axis_1e18_per_ohm_m_s": {"a": {"300 K": [0.11, 1.1, 8.5, 48], "600 K": [0.085, 0.84, 7.6, 46], "900 K": [0.076, 0.71, 6.7, 44]}, "b": {"300 K": [0.016, 0.15, 1.6, 18], "600 K": [0.016, 0.16, 1.7, 18], "900 K": [0.02, 0.17, 1.7, 17]}, "c": {"300 K": [0.036, 0.35, 3.4, 29], "600 K": [0.034, 0.34, 3.3, 28], "900 K": [0.035, 0.32, 3.1, 27]}}, "undoped_seebeck_coefficient_microvolt_per_K": {"600 K": -450, "900 K": -295}, "undoped_seebeck_coefficient_with_scattering_by_density_of_states_microvolt_per_K": {"600 K": -699, "900 K": -462}, "undoped_seebeck_coefficient_by_axis_microvolt_per_K": {"a": {"600 K": -322, "900 K": -220}, "b": {"600 K": -631, "900 K": -412}, "c": {"600 K": -482, "900 K": -300}}, "undoped_conductivity_over_relaxation_time_1e18_per_ohm_m_s": {"600 K": 0.00099, "900 K": 0.027}, "undoped_conductivity_over_relaxation_time_by_axis_1e18_per_ohm_m_s": {"a": {"600 K": 0.0013, "900 K": 0.036}, "b": {"600 K": 0.00081, "900 K": 0.022}, "c": {"600 K": 0.00083, "900 K": 0.022}}, "undoped_carriers_of_each_sign_per_cm3": {"600 K": 4000000000000000.0, "900 K": 1.3e+17}, "fermi_level_below_the_valence_band_top_eV": {"300 K": [-0.06, 0.0, 0.09, 0.33], "600 K": [-0.2, -0.08, 0.06, 0.33], "900 K": [-0.37, -0.19, 0.01, 0.31]}, "conductivity_mass_in_electron_masses": {"300 K": [0.51, 0.54, 0.62, 0.88], "600 K": [0.63, 0.63, 0.67, 0.91], "900 K": [0.71, 0.71, 0.74, 0.96]}, "seebeck_mass_in_electron_masses": {"300 K": [0.76, 0.81, 1.1, 0.83], "600 K": [0.96, 0.97, 1.0, 0.89], "900 K": [0.98, 0.98, 0.98, 0.94]}, "highest_power_factor_over_relaxation_time_1e10_W_per_m_K2_s": {"300 K": 7.5, "600 K": 17, "900 K": 27}, "doping_at_that_power_factor_per_cm3": {"300 K": 1e+20, "600 K": 2e+20, "900 K": 3e+20}, "seebeck_coefficient_at_that_power_factor_microvolt_per_K": {"300 K": 118, "600 K": 155, "900 K": 162}, "gap_of_these_bands_eV": 0.83}, "structure": {"cell": {"a": 4.598, "b": 9.135, "c": 6.483}, "sites": [["Mg", "2a", 0, 0.1231, 0], ["Hg", "2a", 0, 0.6255, 0.0043], ["Te", "2a", 0, 0.3714, 0.2505], ["Te", "2a", 0, 0.8793, 0.2586]], "relaxed_in": "r²SCAN+rVV10", "starting_structure": "a calculated one from the Alexandria database"}, "ground_state": {"method": "r²SCAN+rVV10", "program": "dft", "energy_above_hull_meV_per_atom": 12, "magnetic_order": "none"}, "notes_on_the_results": {"notes": ["The undoped crystal's own electrons and holes change the coefficient by 10 μV/K or more up to 10¹⁸ per cm³ at 900 K, and the second set's often at heavier doping and lower temperature too. Those values hang on the gap, and on giving electrons and holes the same relaxation time. r²SCAN usually makes a gap too narrow. HSE06 gives these bands a gap of 1.14 eV.", "The bands have a gap of 0.83 eV, against a gap of 1.01 eV without spin–orbit coupling.", "Within 0.3 eV of their top, the valence bands have maxima at Γ (one valley) and at Γ (one valley, 0.07 eV lower).", "The sums count the calculated bands' states within 1.2 eV of the band edges, with BoltzTraP2's limit on the Fermi function's argument (fd._FD_XMAX) set to 60. For the second set, our script finds the mean squared velocity at each energy in bins of 0.005 meV, on up to eight randomly shifted k-meshes.", "BoltzTraP2 interpolated the bands from 561 k-points that symmetry leaves distinct, and misses further points near the edges by about 1 meV. The crystal's lattice planes lie up to 9.1 Å apart, so each k-point near a band edge was put on a line of 16 across the zone, at right angles to those planes. As a check, the sums were repeated with lines of half as many, and with a Fourier series that is smoother from one line to the next, each time with other random shifts. That changes the given tables of Seebeck coefficients and conductivities by 2% or less, with a coefficient's size taken as at least 86 μV/K and at most 500.", "The undoped values hang on the gap, and the coefficient above all on the assumption that electrons and holes have the same relaxation time. At 600 K they hold only for a perfect crystal, since a real one's defects can outnumber so few carriers. At 300 K so few carriers cross the gap that they aren't given."]}, "run_times": {"this_property": ["r²SCAN single point, 2 runs (8 atoms): 10 s (36 k-points) and 19 s (140 k-points) on 4 vCPUs (AMD EPYC).", "r²SCAN single point with band energies, 2 runs (8 atoms, 36 k-points): 16 s (bands at 15 k-points) and 27 s (bands at 78 k-points) on 4 vCPUs (AMD EPYC).", "r²SCAN+SOC single point with band energies, 4 runs (8 atoms, 36 k-points): from 17 s (bands at 36 k-points) to 31 s (bands at 69 k-points) on 16 vCPUs (AMD EPYC), summing to 95 s.", "r²SCAN+SOC single point with band energies, 2 runs (8 atoms, 36 k-points): 70 s (bands at 196 k-points) and 1.9 min (bands at 195 k-points) on 16 vCPUs (Intel Xeon).", "BoltzTraP2, band interpolation and Boltzmann transport, 3 runs (8 atoms, 12 bands): from 18 s to 28 s (both of those: 561 irreducible k-points) on 4 vCPUs (AMD EPYC), summing to 69 s.", "BoltzTraP2, band interpolation and search for valleys (8 atoms, 12 bands, 176 irreducible k-points): 9 s on 4 vCPUs (AMD EPYC).", "Together these used 84 vCPU-minutes."]}}